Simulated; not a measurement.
{"title": "Diffusion of B through Ta₂AlC, as an interstitial", "series": ["B in conducting carbides, between the sites", "Light impurities in Ta₂AlC, between the sites"], "method": "Plane-wave PAW DFT in VASP 6.6.1, in a neutral periodic cell of the ideal crystal, of fixed size, with no spin–orbit coupling. The supercells have no spin, though PBEsol tested the guest's main structures for a moment. The learned potentials PET-OMat-S 1.0 and PET-MAD-S 1.6 proposed structures and shaped the optimiser's steps, and give none of the values. r²SCAN relaxed them with quicker settings: a coarse 2×2×2 k-mesh, a smearing of 0.2 eV, a cutoff of 400 eV, and softer PAW datasets, some with fewer semicore shells. Those also gave the guest's force constants, by central differences with the host held still. Its final energies are single points at 500 eV, with the recommended or harder datasets, on a 5×5×4 mesh in the coarse mesh's density (Harris's energy), extrapolated from a smearing of 0.1 eV to none. For those each structure was given any symmetry that it had within 0.1 Å, and stretched to those datasets' lattice, which was relaxed at 800 eV. r²SCAN+rVV10, PBEsol and RPBE gave single points at those structures on the coarse mesh, stretched to each one's own lattice (for r²SCAN+rVV10 only to first order, by the pressure), and take r²SCAN's correction for the mesh and its force constants. Each relaxed its own gases and elements.", "search": "Between them the potentials found 31 forms and tried 83 paths. r²SCAN's runs on those that could matter numbered 25 for single points, 2 for relaxations and 3 for searches for saddles. Each new saddle that converged was followed down to its ends. Twenty random cases were searched again, harder and from another seed but with the same potentials. They gave no path that was over 0.02 eV (1%) lower. The guest may push out a host atom that stays near, but the crystal has no other defect. In a real film, grain boundaries are often much faster than the lattice.", "definitions": "A migration barrier is the highest saddle of the lowest path found on which the guest can travel without end in those directions, over its lowest form. Directions are on the conventional cell's three axes. The diffusivity is a lone interstitial's, from harmonic transition-state theory for each hop found, summed over the crystal's network of them. It counts only the guest's own vibrations, and leaves out the host's, tunnelling, recrossing, expansion, melting and changes of phase. The theory fails where a barrier is under a few kT, and an error of 0.1 eV is 0.75 decades at 400 °C. The activation energy and D₀ are those of the tangent to ln D against 1/kT. The permeability is the interstitials' steady flux times a film's thickness, with 1 bar of each named gas on one side and no guest on the other. It assumes a dilute solution, surfaces in equilibrium with the gases, and that no compound of the guest forms, so under a reactive gas it's only a coefficient, to be scaled down to the guest's real activity. A relaxation volume is the defect's swelling of the crystal at a fixed shape: the rise in the cell's pressure times its volume, over the bulk modulus for an even scaling of the perfect crystal. A free crystal's can differ much where the crystal is anisotropic or its atoms shift under pressure, and a small one even in sign. The strain energy is roughly what the even swelling would release, and hasn't been taken off.", "known_errors": "The main method was set against measurements of B, C, N or O in compounds: 1 of its activation energies was off by 8% (0.17 eV too high). That had too few cases for a verdict. Any other quantity here is unchecked. In tests, a still finer mesh moved barriers by up to 0.04 eV (3%) in eight cases, harder datasets at 600 eV by up to 0.01 eV (1%) in six, and a self-consistent density by as much in five. The fine mesh's own correction can be 0.2 eV (about 10%), so the path that the coarse one chose may not be quite the lowest. The cell's size wasn't tested. Relaxation volumes come from the coarse mesh, and were up to 12% off for five interstitials, and probably about 20% for copper's vacancy, though one doubtful test gave 50%. A hop that seemed to lie well under the highest had only one single point, which can miss its top.", "doubts": ["Some of these results are doubtful; see the notes after them."], "host": {"name": "Ta₂AlC", "structure": "layered MAX phase", "space_group": "P6_3/mmc (194)", "r²SCAN lattice constants, Å": [3.078, 3.078, 13.936], "r²SCAN bulk modulus, under a uniform stretch with no relaxation, GPa": 236, "supercell": "128 sites, about 12 Å or more from their images", "formation energy, eV per atom": {"r²SCAN": -0.61, "r²SCAN+rVV10": -0.61, "PBEsol": -0.58, "RPBE": -0.56}, "r²SCAN mean Bader charges, e": {"Ta": 0.97, "Al": -0.05, "C": -1.9}}, "traps": "In r²SCAN, the Al vacancy binds this guest by 1.23 eV. In r²SCAN, the C vacancy binds this guest by 3.01 eV. With vacancies in equilibrium, r²SCAN has at most about 10^-5 of the guests as interstitials at 400 °C. So a measured diffusivity would be that much lower, unless the guest moves faster with vacancies, which wasn't calculated. Such traps lower the effective diffusivity, but not the steady permeation by interstitials.", "values": {"migration barrier within the (0 0 1) plane, eV": {"static": {"r²SCAN": 1.39, "r²SCAN+rVV10": 1.34, "PBEsol": 1.09, "RPBE": 1.29}, "with zero-point energies": {"r²SCAN": 1.33, "r²SCAN+rVV10": 1.29, "PBEsol": 1.04, "RPBE": 1.24}}, "migration barrier in all three dimensions, eV": {"static": {"r²SCAN": 4.52, "r²SCAN+rVV10": 4.52, "PBEsol": 4.05, "RPBE": 4.2}, "with zero-point energies": {"r²SCAN": 4.49, "r²SCAN+rVV10": 4.49, "PBEsol": 4.02, "RPBE": 4.17}}, "agreement": "r²SCAN, r²SCAN+rVV10, PBEsol and RPBE put the lowest static barrier from 1.09 to 1.39 eV, a spread of 22% of r²SCAN's value.", "diffusivity in the fastest direction": {"direction, in r²SCAN at 400 °C": "within the (0 0 1) plane", "log₁₀ D, with D in m²/s": {"100 °C": {"r²SCAN": -25.2, "r²SCAN+rVV10": -24.6, "PBEsol": -21.2, "RPBE": -23.9}, "400 °C": {"r²SCAN": -16.9, "r²SCAN+rVV10": -16.6, "PBEsol": -14.7, "RPBE": -16.2}, "800 °C": {"r²SCAN": -13.1, "r²SCAN+rVV10": -12.9, "PBEsol": -11.7, "RPBE": -12.7}}, "activation energy at 400 °C, eV": {"r²SCAN": 1.37, "r²SCAN+rVV10": 1.33, "PBEsol": 1.08, "RPBE": 1.28}, "log₁₀ D₀ at 400 °C, with D₀ in m²/s": {"r²SCAN": -6.7, "r²SCAN+rVV10": -6.7, "PBEsol": -6.7, "RPBE": -6.7}}, "diffusivity in the slowest direction": {"direction, in r²SCAN at 400 °C": "along [0 0 1]", "log₁₀ D, with D in m²/s": {"100 °C": {"r²SCAN": -66.8, "r²SCAN+rVV10": -66.8, "PBEsol": -60.4, "RPBE": -62.4}, "400 °C": {"r²SCAN": -39.6, "r²SCAN+rVV10": -39.6, "PBEsol": -36.1, "RPBE": -37.2}, "800 °C": {"r²SCAN": -27.0, "r²SCAN+rVV10": -27.0, "PBEsol": -24.9, "RPBE": -25.5}}, "activation energy at 400 °C, eV": {"r²SCAN": 4.52, "r²SCAN+rVV10": 4.51, "PBEsol": 4.04, "RPBE": 4.18}, "log₁₀ D₀ at 400 °C, with D₀ in m²/s": {"r²SCAN": -5.8, "r²SCAN+rVV10": -5.8, "PBEsol": -5.9, "RPBE": -5.9}}, "log₁₀ of the permeability in the fastest direction, in atoms m⁻¹ s⁻¹": {"under B₂H₆ and H₂": {"100 °C": {"r²SCAN": -3.0, "r²SCAN+rVV10": -1.5, "PBEsol": -1.4, "RPBE": -2.4}, "400 °C": {"r²SCAN": 10.5, "r²SCAN+rVV10": 11.3, "PBEsol": 11.3, "RPBE": 10.8}, "800 °C": {"r²SCAN": 16.9, "r²SCAN+rVV10": 17.4, "PBEsol": 17.4, "RPBE": 17.1}}}}, "the lowest form, in r²SCAN": {"form": "The guest is on a site of C, 0.03 Å from its centre. An atom of C (3.9 Å from the guest) lies off the sites, or shares one.", "guest's nearest atoms' distances, Å": {"Ta": [2.19, 2.19, 2.2, 2.2, 2.22, 2.27]}, "guest's Bader charge, e": -1.62, "guest's Bader volume, Å³": 11.0, "quanta of the guest's vibrations, meV": [81, 90, 92], "relaxation volume, Å³": 7.0, "strain energy of the fixed cell, eV": 0.02, "atoms around the guest (x y z from it, Å)": "Ta -1.57 -0.93 1.22; Ta 1.57 -0.93 1.22; Ta -1.55 0.91 -1.28; Ta 1.55 0.91 -1.28; Ta 0.00 -1.79 -1.30; Ta 0.00 1.79 1.38; C 1.55 2.67 -0.01; C -1.55 2.67 -0.01; C -3.09 0.00 -0.04; C 3.09 0.00 -0.04; C -1.54 -2.68 -0.05; C 1.54 -2.68 -0.05"}, "the highest saddle for travel within the (0 0 1) plane, in r²SCAN": {"on a hop in which": "the guest moves 1.78 Å", "form": "The guest lies 1.54 Å from the nearest site, which is one of Al.", "guest's nearest atoms' distances, Å": {"Al": [2.06, 2.06, 2.63], "Ta": [2.3, 2.3]}, "guest's Bader charge, e": -2.06, "guest's Bader volume, Å³": 16.6, "quanta of the guest's vibrations across the path, meV": [57, 91], "relaxation volume, Å³": 3.6, "strain energy of the fixed cell, eV": 0.01, "atoms around the guest (x y z from it, Å)": "Al -1.11 1.73 0.00; Al 0.94 -1.83 0.00; Ta 0.71 0.41 -2.15; Ta 0.71 0.41 2.15; Al 2.28 1.32 0.00; Al -2.44 -1.41 0.00; Ta -2.34 0.44 -2.19; Ta -0.79 -2.25 -2.19; Ta -2.34 0.44 2.19; Ta -0.79 -2.25 2.19"}, "the highest saddle for travel in all three dimensions, in r²SCAN": {"on a hop in which": "the guest moves 3.69 Å", "form": "The guest lies 1.51 Å from the nearest site, which is one of Ta.", "guest's nearest atoms' distances, Å": {"C": [1.57, 1.97], "Ta": [2.01]}, "guest's Bader charge, e": -0.2, "guest's Bader volume, Å³": 7.5, "quanta of the guest's vibrations across the path, meV": [95, 107], "relaxation volume, Å³": 8.8, "strain energy of the fixed cell, eV": 0.03, "atoms around the guest (x y z from it, Å)": "C 0.15 -1.32 0.82; C -1.36 1.16 0.84; Ta -1.85 -0.54 -0.58; Ta 1.99 -0.48 -0.39; Ta 0.21 2.15 -0.37; Ta 0.21 0.37 2.24; C 1.79 1.29 0.94; Al 0.18 0.32 -2.56; Ta 0.17 -3.13 -0.36; Ta -1.38 -2.29 2.15; C -2.99 -1.46 0.94"}, "path": {"about": "These hops can be repeated without end, with any steps between forms that differ by under 0.35 Å, which are taken to have no barrier and aren't listed. Energies here are r²SCAN's with the quicker settings, which can be 0.1 eV or more off, over form A, which is the lowest. A form with no energy wasn't fully relaxed in DFT, and its shape may be a learned potential's. A is in none of these hops, so the barrier includes their forms' height over it, and reaching them from A may cost more.", "forms": {"A": {"energy, eV": 0.0, "form": "The guest is on a site of C, 0.03 Å from its centre. An atom of C (3.9 Å from the guest) lies off the sites, or shares one.", "guest's nearest atoms' distances, Å": {"Ta": [2.19, 2.19, 2.2, 2.2, 2.22, 2.27]}}, "B": {"energy, eV": 0.45, "form": "The guest lies 1.78 Å from the nearest site, which is one of Al.", "guest's nearest atoms' distances, Å": {"Al": [2.14, 2.14, 2.14], "Ta": [2.74, 2.74, 2.74, 2.74, 2.74, 2.74]}}, "C": {"energy, eV": null, "form": "The guest lies 1.78 Å from the nearest site, which is one of Al.", "guest's nearest atoms' distances, Å": {"Al": [2.12, 2.12, 2.12], "Ta": [2.16, 2.17]}}}, "hops": [{"from": "B", "to": "C", "in which": "the guest moves 1.78 Å", "top, eV": 1.38}, {"from": "C", "to": "B", "in which": "the guest moves 1.78 Å", "top, eV": 1.38}]}, "notes_on_the_results": {"doubts": ["In the lowest interstitial at least one of the host's atoms has left its own site, which may take a high barrier. The values assume that such an atom stays near, though it may go off altogether and leave the guest with a vacancy. By the quicker settings, the guest in the undisturbed crystal lies about 0.5 eV higher, and would have a higher solution energy, a stronger binding to vacancies and perhaps a lower barrier, by up to that much."]}, "run_times": ["a perfect crystal, relaxed in r²SCAN in VASP, 6 runs (1 to 12 atoms): 50 to 784 s each on 32 vCPUs (AMD EPYC, Intel Xeon).", "a perfect crystal, relaxed in PBEsol in VASP, 5 runs (1 to 12 atoms): 27 to 332 s each on 32 vCPUs (AMD EPYC, Intel Xeon).", "a perfect crystal, relaxed in RPBE in VASP, 5 runs (1 to 12 atoms): 27 to 496 s each on 32 vCPUs (AMD EPYC, Intel Xeon).", "a perfect crystal, relaxed in r²SCAN+rVV10 in VASP, 5 runs (1 to 12 atoms): 52 to 766 s each on 32 vCPUs (AMD EPYC, Intel Xeon).", "a reference gas, relaxed in r²SCAN in VASP, with its vibrations, 2 runs (2 to 8 atoms): 197 to 926 s each on 16 vCPUs (AMD EPYC).", "a reference gas, relaxed in PBEsol in VASP, with its vibrations, 2 runs (2 to 8 atoms): 195 to 347 s each on 16 vCPUs (AMD EPYC).", "a reference gas, relaxed in RPBE in VASP, with its vibrations, 2 runs (2 to 8 atoms): 90 to 338 s each on 16 vCPUs (AMD EPYC).", "a reference gas, relaxed in r²SCAN+rVV10 in VASP, with its vibrations, 2 runs (2 to 8 atoms): 550 to 2,376 s each on 16 vCPUs (AMD EPYC).", "single points in r²SCAN and r²SCAN+rVV10 in VASP, with Bader charges by critic2, and r²SCAN's levels on the fine mesh, 5 runs (128 to 129 atoms): 3,899 to 8,650 s each on 32 vCPUs (AMD EPYC).", "a PBEsol single point in VASP, on the coarse mesh, 5 runs (128 to 129 atoms): 600 to 2,431 s each on 16 vCPUs (AMD EPYC, Intel Xeon).", "a RPBE single point in VASP, on the coarse mesh, 5 runs (128 to 129 atoms): 833 to 1,180 s each on 16 vCPUs (AMD EPYC, Intel Xeon).", "a search for forms and paths with the learned potential PET-OMat-S 1.0, which only proposes structures (129 atoms): 928 s on 8 vCPUs (Intel Xeon).", "a search for forms and paths with the learned potential PET-MAD-S 1.6, which only proposes structures (129 atoms): 1,614 s on 8 vCPUs (Intel Xeon).", "the choice of the next runs, with any further paths from the learned potential PET-OMat-S 1.0, 6 runs: 2 to 4 s each on 4 vCPUs (AMD EPYC, Intel Xeon).", "a r²SCAN single point in VASP, to screen a proposed structure, 25 runs (129 atoms): 663 to 1,691 s each on 16 vCPUs (AMD EPYC, Intel Xeon).", "a r²SCAN relaxation in VASP, with the guest's force constants, 2 runs (129 atoms): 1,972 to 2,036 s each on 32 vCPUs (AMD EPYC, Intel Xeon).", "a r²SCAN search for a saddle in VASP, with the guest's force constants and a descent to its ends, 3 runs (129 atoms): 3,929 to 5,883 s each on 32 vCPUs (AMD EPYC, Intel Xeon).", "PBEsol single points in VASP, with and without spin, 2 runs (129 atoms): 1,611 to 1,862 s each on 16 vCPUs (AMD EPYC, Intel Xeon)."]}